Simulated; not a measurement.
{"formula": "V3Rh5", "space_group": "Amm2", "property": "magnetic ground state among collinear orders", "method": {"name": "r²SCAN", "program": "dft", "known_error": "On metals of V to Ni other than oxides and halides in our tests, it told rightly whether a magnet has a net moment or is an antiferromagnet in 82 of 96, made strong magnets' net moments 14% too large on average, and gave moments to 13 of 22 that have no magnetic order. Its competing phases and elements may have used any of our builds. Put on one zero, their energies agreed within 0.13 meV per atom in nine of ten, but about one magnetic run in fifty ended in another state."}, "notes": ["The moments are spins alone, and a site's is that within a sphere whose radius is about 0.4 of its atom's shortest bond.", "A label such as V1 counts that element's sites, in the structure's order.", "Plain r²SCAN's moments in the antiferromagnetic metals that we tested were about right where the measured ones are large, but 1 to 2 μB too high where those are about 2 μB or less. Plain r²SCAN also gives moments, small or large, to many metals that have no magnetic order."], "caution": "Some of these results are doubtful; see the notes after them.", "structure": {"cell": {"a": 4.29, "b": 5.413, "c": 9.286}, "sites": [["V", "2a", 0, 0, 0], ["V", "2a", 0, 0, 0.4951], ["V", "2b", 0.5, 0, 0.6715], ["Rh", "2b", 0.5, 0, 0.1661], ["Rh", "4d", 0, 0.2499, 0.2421], ["Rh", "4e", 0.5, 0.2481, 0.9199]], "relaxed_in": "r²SCAN", "starting_structure": "a calculated one from the Materials Project"}, "values": {"magnetic_order": "antiferromagnetic", "kind_of_order_is_decided_in_this_method": true, "net_moment_μB_per_formula_unit": 0.0, "site_moments_μB": {"V1": [0.06, -0.06], "V2": [1.34, -1.34]}, "list_of_orders": [{"order": "the ground state's order (spins opposed in all of the V2–V2 pairs at 4.29 Å, half at 5.38 Å and all at 5.43 Å)", "energy_meV_per_magnetic_atom": -35}, {"order": "spins opposed in none of the V2–V3 pairs at 2.71 Å, none of the V2–V2 pairs at 4.29 Å, half of the V2–V3 pairs at 4.57 Å, half of the V2–V2 pairs at 5.38 Å and all at 5.43 Å (0.8 to 1.2 μB on only 2/3 of the V)", "energy_meV_per_magnetic_atom": -27}, {"order": "parallel spins (0.6 to 1.2 μB on V)", "energy_meV_per_magnetic_atom": 0}, {"order": "spins opposed in all of the V2–V3 pairs at 2.71 Å, half of the V1–V2 pairs at 2.72 Å, none of the V1–V3 pairs at 3.71 Å, none of the V2–V2 pairs at 4.29 Å, half of the V2–V3 pairs at 4.57 Å, half of the V2–V2 pairs at 5.38 Å and all at 5.43 Å (0.3 μB on V)", "energy_meV_per_magnetic_atom": 134}]}, "ground_state": {"method": "r²SCAN", "program": "dft", "energy_above_hull_meV_per_atom": 18}, "notes_on_the_results": {"notes": ["By their coarse meshes of k-points, the list's energies can be several meV off.", "Spins are opposed in all of the V2–V2 pairs at 4.29 Å and in half at 5.37 Å. The spins form alternating (111) layers, 3.2 Å apart.", "This is the lowest state found from 19 collinear starts. The list's distances and energies, per magnetic atom, are from rougher runs with fewer k-points, on the structure relaxed from parallel spins. With the two compared states relaxed and with the full k-points, this state lies 34 meV per magnetic atom below parallel spins. The list leaves out further states, from +10.0 up. The atoms that count as magnetic here are 1/3 of the V."]}}